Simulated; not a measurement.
{"material": "amorphous Si₂N₂O", "defect": "As in place of Si", "method": "These results are calculated by density functional theory, in the hybrid HSE06 unless a key names another functional. The film is modelled by 6 periodic cells, with no surface, which were chosen from 32 for a low energy, a wide gap and few dangling bonds. First the learned potential PET-MAD-S 1.6 quenched 1 from the melt at about 60 K/ps, with springs to keep hot anions from pairing; learned NEP potentials quenched 5 from the melt at about 4 K/ps and a chosen density, with springs against gas molecules, and the learned PET-MAD-S 1.6 annealed those. r²SCAN then aged each by keeping whichever of over 100 local disturbances lowered it, and r²SCAN+rVV10 relaxed it to zero stress. Plain r²SCAN then relaxed its atoms once more. Each site is a random Si atom of a cell. The film only relaxes about the defect, and isn't melted or annealed with it, so an impurity that was there during growth may be bonded otherwise. Our plane-wave PAW DFT code relaxed each charge at fixed volume and spin, first in r²SCAN (500 eV) from distorted starts and from the neighbouring charges' structures, and then in HSE06 (450 eV) from the best of those, at the k-point (¼, ¼, ¼), with Γ too for the band edges. Spin–orbit coupling and zero-point motion are left out. Charged cells have Kumagai and Oba's correction, and vertical levels that of Gake et al., both in our own code, with the film's dielectric constants from perturbation theory in r²SCAN, at Γ in one to three of its cells.", "known_error": "In our tests, mostly on vacancies, H and main-group guests in oxides and nitrides, a site's thermodynamic level in HSE06 moved by 0.05 eV in VASP at the same structures (root mean square), by 0.2 in a cell four times as large, and by 0.2 with 60% more starts, which moved a mean of six sites by 0.1. Most hardly moved, and a few by 1 eV or more. Those starts moved HSE06's vertical levels by 0.4 eV, and formation energies in both HSE06 and r²SCAN by 0.2, apart from two sites in Si₃N₄. Where we compared them, HSE06's gaps of such cells lay from about 1.5 eV under measured ones (SiO₂ and AlN) to about 1 over (Nb₂O₅), so whether a level near an edge is in a real film's gap isn't settled.", "check_against_measurements": "We found no measured level of an identified defect in an amorphous nitride. In HSE06, eleven vertical levels in amorphous oxides were 0.9 eV from measured absorption, photoemission and detrapping energies (root mean square), which misses our bar of 0.6, though an absorption also has the attraction that these leave out. The error in a change was 1.2 eV, against 2.1 for predicting none. HSE06's thermodynamic levels in two silicate glasses failed against redox potentials in melts: under 80% of pairs were in order, and changes were worse than predicting none. A melt compensates each charge and these cells don't, and the errors follow the defect's charge, by about 1 eV for each unit.", "definitions": "A level is the Fermi level at which two relaxed charges are equal in energy, whatever barrier lies between them. A vertical level keeps the atoms of its first charge, and has no attraction between electron and hole. Each method's edges are its own highest filled and lowest empty levels of the same cell with nothing added. They can be tail states, and they and the film's own traps can lie on the miscoordinated atoms that a fast quench leaves. U is the level at which a charge gains an electron less that at which it loses one. It is given only at sites where every carrier is on or beside the defect, and the spin on the As changes in both steps with no bond between anions made or broken, so its mean needn't be the difference of the mean levels. A carrier counts as spread if under about half of it lies in a sphere of 15 atoms' volume. So small a cell can't hold a shallow, hydrogen-like state. A state with no unpaired electron is spin-restricted. Each method has its own state of each charge, which is the lowest that it found, except that one with a spread carrier has to be 0.7 eV lower to count, and one with a carrier trapped elsewhere 0.5 eV. Charges that weren't tried can be lower, as the film itself can trap further carriers. A bond is any contact within 0.45 Å of the covalent radii's sum that no third atom bridges at over 80°. Formation energies have the Fermi level at the method's own valence edge, and exchange atoms with black As and Si. They leave out what the glass itself gained, where undoing the defect shows a gain. If the As held all the change, its formal valence would be the charge plus 4. An atom's spin or share is that in its Voronoi cell.", "charges_tried": ["+1", "0", "−1"], "site": "5 of 6", "place_angstrom": [3.27, 5.05, 8.63], "bonds_of_the_Si_that_was_there_in_r2scan": "O at 1.61, O at 1.64, N at 1.75, N at 1.79 Å", "the_host_cells_atoms_by_number_of_bonds_in_r2scan": {"N": {"2": 1, "3": 41, "4": 2}, "O": {"2": 22}, "Si": {"4": 43, "5": 1}}, "structure_before_relaxing_made_from_the_r2scan_host": {"lattice_angstrom": [[11.337, 0.254, -0.166], [0.25, 10.984, -0.148], [-0.163, -0.148, 10.613]], "positions_angstrom": {"N1": [8.77, 9.13, 2.86], "N2": [8.17, 6.69, 4.06], "N3": [2.21, 6.44, 2.21], "N4": [10.74, 3.15, 1.56], "N5": [10.92, 9.67, 0.27], "N6": [0.51, 2.91, 10.1], "N7": [9.17, 7.46, 9.51], "N8": [11.46, 5.09, 3.51], "N9": [9.17, 4.62, 10.14], "N10": [5.64, 9.97, 2.73], "N11": [2.77, 4.83, 10.33], "N12": [8.68, 7.69, 6.68], "N13": [3.48, 1.18, 2.65], "N14": [6.34, 8.63, 5.38], "N15": [10.79, 10.63, 2.88], "N16": [7.32, 0.22, 6.13], "N17": [9.13, 4.55, 5.44], "N18": [8.39, 0.29, 0.86], "N19": [7.36, 4.24, 8.06], "N20": [2.13, 9.41, 2.17], "N21": [6.39, 2.25, 1.66], "N22": [6.63, 4.73, 0.22], "N23": [3.69, 10.61, 0.24], "N24": [2.83, 3.4, 8.26], "N25": [6.66, 5.74, 5.85], "N26": [4.66, 9.15, 8.93], "N27": [-0.02, 8.02, 7.86], "N28": [7.24, 9.33, 8.19], "N29": [7.6, 2.59, 5.81], "N30": [10.2, 1.32, 5.37], "N31": [10.31, 1.21, 9.96], "N32": [4.44, 4.2, 2.03], "N33": [9.78, 2.94, 7.61], "N34": [3.45, 2.3, 0.21], "N35": [5.73, 0.41, 10.11], "N36": [-0.3, 5.66, 1.09], "N37": [4.19, 8.08, 0.94], "N38": [4.15, 10.43, 4.59], "N39": [1.0, 0.55, 1.45], "N40": [5.65, 1.64, 4.31], "N41": [7.08, 4.03, 3.27], "N42": [8.21, 1.09, 3.54], "N43": [3.41, 0.74, 8.56], "N44": [2.04, 3.66, 2.07], "O45": [8.64, 6.83, 1.38], "O46": [0.62, 1.98, 3.82], "O47": [2.84, 9.79, 6.75], "O48": [6.75, 6.8, 8.35], "O49": [4.02, 7.91, 3.65], "O50": [6.67, 9.06, 0.22], "O51": [5.06, 2.29, 6.97], "O52": [0.52, 1.46, 7.72], "O53": [2.27, 8.54, 9.3], "O54": [2.73, 1.44, 6.12], "O55": [5.36, 10.58, 6.89], "O56": [0.43, 7.13, 10.02], "O57": [11.25, 7.84, 2.88], "O58": [0.29, 3.57, 5.98], "O59": [11.05, 6.5, 5.73], "O60": [10.46, 8.98, 5.14], "O61": [1.41, 10.69, 4.75], "O62": [4.72, 5.31, 7.98], "O63": [9.66, 9.9, 8.8], "O64": [2.25, 6.2, 8.05], "O65": [7.69, 2.3, 9.94], "O66": [6.42, 7.59, 2.35], "Si67": [3.5, 2.73, 1.89], "Si68": [10.39, 7.86, 6.36], "Si69": [8.01, 7.57, 2.63], "Si70": [0.58, 3.35, 2.93], "Si71": [7.11, 1.43, 0.35], "Si72": [10.76, 5.04, 5.11], "Si73": [2.3, 3.22, 9.9], "Si74": [8.93, 10.81, 2.35], "Si75": [6.29, 5.47, 7.53], "Si76": [9.74, 10.73, 10.17], "Si77": [7.59, 3.95, 9.79], "Si78": [2.58, -0.01, 1.77], "Si79": [4.69, 0.44, 3.59], "Si80": [3.08, 7.94, 2.29], "Si81": [6.16, 4.05, 1.64], "Si82": [10.33, 8.99, 3.55], "Si83": [6.17, 1.63, 5.98], "Si84": [8.44, 3.68, 6.85], "Si85": [0.15, 1.75, 0.7], "Si86": [1.32, 7.36, 8.69], "Si87": [10.75, 4.36, 0.34], "Si88": [8.49, 1.17, 5.27], "Si89": [0.49, 6.15, 2.53], "Si90": [9.52, 6.41, 0.11], "Si91": [6.78, 9.85, 6.6], "Si92": [10.94, 2.48, 6.42], "Si93": [6.19, 9.74, 9.46], "Si94": [2.82, 10.85, 5.51], "Si95": [10.83, 2.22, 8.73], "Si96": [7.42, 7.27, 5.51], "Si97": [6.92, 2.29, 3.3], "Si98": [4.01, 0.77, 10.15], "Si99": [7.69, 5.04, 4.53], "Si100": [-0.05, 0.58, 4.32], "Si101": [3.54, 8.89, 10.19], "Si102": [3.5, 2.04, 7.45], "Si103": [8.02, 7.8, 8.29], "Si104": [5.09, 9.05, 4.19], "Si105": [0.59, 9.96, 1.65], "Si106": [10.56, 8.5, 9.36], "Si107": [3.0, 5.06, 1.48], "Si108": [4.04, 10.19, 7.76], "Si109": [5.71, 8.76, 1.49], "As110": [3.27, 5.05, 8.63]}}, "gap_in_hse06_ev": 4.71, "gap_in_r2scan_ev": 3.81, "levels": [{"charges": "+1/0", "above_valence_edge_in_hse06_ev": 1.02, "below_conduction_edge_in_hse06_ev": 3.69, "above_valence_edge_in_r2scan_ev": 0.26}, {"charges": "0/−1", "above_valence_edge_in_hse06_ev": 1.08, "below_conduction_edge_in_hse06_ev": 3.64, "above_valence_edge_in_r2scan_ev": 0.48}], "vertical_levels": [{"from_charge": "+1", "to_charge": "0", "above_valence_edge_in_hse06_ev": 3.34, "below_conduction_edge_in_hse06_ev": 1.37}, {"from_charge": "0", "to_charge": "+1", "above_valence_edge_in_hse06_ev": -0.43, "below_conduction_edge_in_hse06_ev": 5.14, "notes_on_hse06": ["Here it lies within the valence band."]}, {"from_charge": "0", "to_charge": "−1", "above_valence_edge_in_hse06_ev": 2.75, "below_conduction_edge_in_hse06_ev": 1.97}], "u_by_charge_in_hse06_ev": {"0": 0.05}, "states_in_hse06": [{"charge": "+1", "unpaired_electrons": 0, "lowest_of_the_charges_tried_at_fermi_levels": "below 1.02 eV", "formation_energy_in_r2scan_ev": 4.94, "correction_included_in_hse06_ev": 0.36, "bonds_of_the_added_As": "O at 1.68, O at 1.71, N at 1.78, N at 1.81 Å", "other_minima": [{"uncorrected_energy_over_this_in_hse06_ev": 0.76, "unpaired_electrons": 2, "carriers": "some trapped elsewhere in the film"}], "unpaired_electrons_tried_in_either_method": [0, 2], "starts": {"HSE06": 2, "r²SCAN": 14}, "largest_force_ev_per_angstrom": 0.005}, {"charge": "0", "unpaired_electrons": 1, "carriers": "on or beside the defect", "lowest_of_the_charges_tried_at_fermi_levels": "above 1.02 eV and below 1.08 eV", "formation_energy_in_r2scan_ev": 5.2, "bonds_of_the_added_As": "O at 1.78, O at 1.80, N at 1.87, N at 2.04 Å", "atoms_with_most_spin": [{"atom": "As110", "spin": 0.34}, {"atom": "N11", "spin": 0.29, "from_the_added_atom_angstrom": 2.0, "bonds": "Si at 1.71, Si at 1.74, As at 2.04 Å"}, {"atom": "O62", "spin": 0.2, "from_the_added_atom_angstrom": 1.8, "bonds": "Si at 1.63, As at 1.80 Å"}], "unpaired_electrons_tried_in_either_method": [1], "starts": {"HSE06": 1, "r²SCAN": 14}, "largest_force_ev_per_angstrom": 0.022, "relaxed_positions_of_atoms_that_moved_over_0.15_angstrom": {"N11": [2.55, 4.83, 10.5], "N25": [6.76, 5.75, 5.73], "O62": [4.72, 5.25, 7.39], "Si75": [6.33, 5.46, 7.37], "As110": [3.51, 5.18, 8.73]}}, {"charge": "−1", "unpaired_electrons": 0, "carriers": "on or beside the defect", "lowest_of_the_charges_tried_at_fermi_levels": "above 1.08 eV", "formation_energy_in_r2scan_ev": 5.69, "correction_included_in_hse06_ev": 0.15, "bonds_of_the_added_As": "O at 1.77, O at 1.77, N at 1.88 Å", "unpaired_electrons_tried_in_either_method": [0, 2], "starts": {"HSE06": 1, "r²SCAN": 19}, "largest_force_ev_per_angstrom": 0.012, "relaxed_positions_of_atoms_that_moved_over_0.15_angstrom": {"N3": [2.2, 6.44, 2.36], "N11": [2.56, 4.95, 10.56], "N44": [2.08, 3.61, 2.28], "O53": [2.34, 8.38, 9.26], "O62": [4.72, 5.35, 7.77], "O64": [2.06, 6.07, 7.93], "Si73": [2.44, 3.49, 9.86], "As110": [3.13, 4.92, 7.11]}}]}